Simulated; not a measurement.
{"material": "amorphous Si₄₅As₂₅Se₃₀", "nominal_atomic_percent": {"As": 25.0, "Se": 30.0, "Si": 45.0}, "how_its_cells_were_made": "A learned potential (a NEP) cooled 6 melts of about 100 atoms (starting temperature 1200 K) at 0.7 K/ps, under 0.3 GPa, and another, PET-MAD, annealed them. VASP, in r²SCAN+rVV10 without spin, then relaxed each glass's atoms and volume at 0 K. The melts were cooled under a load, which was chosen to bring six trial glasses near their measured densities. So fast a quench leaves more disorder than a real glass has, and the composition may really crystallise or unmix.", "cell": "Number 3 of 6. One cell's values scatter about the glass's.", "atoms_in_the_cell": {"As": 24, "Se": 29, "Si": 44}, "structure": {"method": "A learned potential's quench, last relaxed in r²SCAN+rVV10 by our DFT code.", "cubic_cell_side_angstrom": 13.445, "positions_angstrom": {"As": [[2.5, 3.72, 10.34], [4.72, 6.31, 8.71], [9.18, 11.31, 5.47], [12.02, 5.52, 0.77], [1.73, 12.54, 0.16], [10.77, 0.46, 0.34], [6.22, 1.51, 3.56], [7.42, 13.21, 2.32], [0.92, 9.68, 2.6], [5.03, 3.6, 12.98], [1.8, 2.61, 8.25], [1.61, 6.67, 11.79], [5.9, 1.31, 12.56], [1.88, 12.09, 6.39], [12.86, 8.48, 10.15], [7.42, 8.61, 3.64], [0.62, 9.94, 6.02], [11.15, 8.66, 3.05], [3.54, 7.36, 5.13], [9.07, 7.47, 0.22], [5.66, 4.02, 9.18], [2.69, 1.26, 3.39], [0.9, 6.56, 7.99], [9.1, 5.03, 3.45]], "Se": [[10.45, 8.98, 10.36], [5.67, 10.5, 5.8], [10.25, 10.53, 1.79], [5.4, 12.06, 9.3], [11.95, 11.6, 12.16], [12.26, 4.64, 9.71], [11.06, 8.34, 6.97], [9.79, 1.37, 3.98], [3.84, 0.86, 11.35], [1.34, 7.32, 2.11], [9.16, 5.75, 9.34], [13.06, 12.6, 3.06], [7.3, 9.15, 8.77], [1.91, 11.4, 10.36], [0.79, 2.26, 0.77], [4.77, 1.49, 6.74], [11.79, 2.13, 7.0], [7.23, 10.44, 12.35], [12.03, 11.84, 8.35], [8.38, 2.69, 7.05], [12.17, 5.74, 4.92], [3.45, 9.08, 8.51], [3.2, 8.83, 13.13], [8.95, 12.51, 9.84], [3.42, 4.57, 2.65], [9.26, 2.33, 11.11], [12.75, 1.02, 10.55], [5.93, 6.93, 11.64], [7.41, 6.23, 6.37]], "Si": [[5.4, 10.17, 8.01], [2.08, 6.0, 3.81], [12.68, 9.7, 7.96], [11.34, 2.08, 12.08], [1.83, 4.63, 6.97], [12.99, 2.65, 8.9], [8.51, 10.85, 3.25], [12.55, 1.07, 1.8], [5.27, 11.23, 13.23], [12.82, 3.65, 13.02], [9.15, 1.51, 1.76], [6.47, 4.58, 1.14], [0.56, 4.67, 11.28], [5.43, 5.57, 3.01], [6.54, 2.6, 5.71], [5.81, 7.82, 2.12], [7.25, 11.0, 10.12], [10.8, 11.22, 10.2], [6.42, 4.69, 11.35], [0.99, 0.19, 4.64], [2.14, 8.23, 6.79], [11.75, 2.42, 3.47], [5.87, 4.88, 5.29], [4.44, 0.44, 4.72], [3.81, 11.6, 5.02], [0.67, 4.49, 4.98], [3.98, 5.5, 6.58], [8.62, 3.85, 1.41], [9.79, 5.26, 13.35], [5.42, 13.26, 0.95], [13.27, 2.21, 5.23], [9.14, 7.33, 2.59], [8.81, 4.56, 11.3], [11.39, 4.69, 2.99], [1.43, 10.16, 0.24], [7.64, 4.67, 8.04], [3.15, 10.74, 2.94], [0.28, 10.27, 11.59], [6.82, 6.77, 0.28], [10.59, 9.63, 5.17], [3.37, 12.14, 12.0], [3.24, 12.88, 1.96], [2.52, 6.01, 9.73], [4.54, 9.64, 1.4]]}}, "density": {"method": "The volume that VASP's r²SCAN+rVV10 gave after the learned potential's quench.", "known_error": "It was about 4% under the measured density in 32 chalcogenide glasses and films.", "g_per_cm3": 3.64}, "thermal_conductivity": {"method": "Calculated by the harmonic theory of Allen and Feldman, in r²SCAN+rVV10 without spin, by our plane-wave PAW DFT code. That relaxed the cell's atoms again at its volume, to 0.003 eV/Å, and found its force constants by perturbation theory, at 300 eV and Γ. They were interpolated to 4×4×4 wavevectors. The long-ranged forces of the Born charges are left out in this cell, where the filled and empty levels at that k-point, which may be a defect's, lie within 0.5 eV, and the levels there are smeared by 0.05 eV. A mode's diffusivity sums its couplings to the others by the heat flux, and we gave that sum's delta function a Gaussian's standard deviation of 0.64 meV, which is four spacings of the lower half of the modes. The modes have Bose–Einstein statistics, and the structure is frozen at every temperature. Anharmonicity, the long free paths of sound waves, any electrons' heat and a film's interfaces are left out.", "known_error": "It usually reads low, and it failed its check on changes. For about 35 chalcogenide glasses and films at room temperature, it gave a median of about 0.75 of the measured value, and 0.6 to 1.15 for eight in ten. Most bulk selenides read about 0.7, as did Ge₂Sb₂Te₅, the best-measured film, while one laboratory's films and two Te-rich glasses mostly read high. It followed the changes among bulk Ge–Ga–Se glasses, but among like tellurides it did worse than assuming none. Other temperatures are unchecked, and many such glasses soften or crystallise below 600 K.", "at_300_k_w_per_m_k": 0.238, "along_x_y_and_z_at_300_k_w_per_m_k": [0.231, 0.214, 0.27], "by_temperature_w_per_m_k": {"100 K": 0.192, "150 K": 0.215, "200 K": 0.227, "250 K": 0.234, "300 K": 0.238, "400 K": 0.243, "500 K": 0.245, "600 K": 0.247}}, "run_times": ["r²SCAN+rVV10 relaxation, perturbation theory and Allen–Feldman sums in our DFT code (97 atoms): 599 s on 16 vCPUs (AMD EPYC)."]}